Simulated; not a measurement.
{"formula": "MgGa2SnAs4", "space_group": "I-42m", "property": "point defect", "of": {"defect": "Li on Mg's site"}, "method": {"name": "DD-RSH-CAM supercell at one k-point, with the atoms held where r²SCAN+rVV10 left them after a search in PBEsol, and corrected for its size", "program": "VASP 6.6.1, with our DFT code for the band gap and the permittivities, and pydefect 0.10.1 for the correction", "known_error": "Four deep acceptors' levels were 0.4 to 1.2 eV deeper than measured."}, "notes": ["Charges from +1 to −1 were calculated, in a supercell of 48 atoms whose images lie 10.9 Å apart. There, at one mean-value k-point, away from Γ, VASP relaxed eight defect structures with PBEsol, and then, with r²SCAN+rVV10, the best at each charge that the defect held. A relaxation stops, often at its first step in the second functional, once it is predicted to gain under 4 meV more in the first or 8 meV in the second, and that gain is counted. One that runs out of steps may have up to 50 meV left. The size correction (after Kumagai and Oba) uses a static permittivity of 13.2 to 13.4 by axis.", "Only the nearest neighbours are listed, so longer bonds may be left out.", "The remaining notes are on the crystal's structure and ground state.", "With spin–orbit coupling a gap in r²SCAN+rVV10 is usually too narrow, so it needn't be nearer the real one than the gap without."], "caution": "Some of these results are doubtful; see the notes after them.", "structure": {"cell": {"a": 5.819, "c": 11.735}, "sites": [["Mg", "2a", 0, 0, 0], ["Ga", "4d", 0, 0.5, 0.25], ["Sn", "2b", 0, 0, 0.5], ["As", "8i", 0.2471, 0.2471, 0.1333]], "relaxed_in": "r²SCAN+rVV10", "starting_structure": "a calculated one from the Alexandria database"}, "values": {"host_band_gap_eV": 1.32, "stable_charges": [0, -1], "transition_levels": [{"charges": "0/-1", "above_valence_band_eV": null, "below_conduction_band_eV": null}]}, "ground_state": {"method": "r²SCAN+rVV10", "program": "our DFT code", "energy_above_hull_meV_per_atom": 24, "magnetic_order": "none"}, "notes_on_the_results": {"notes": ["VASP then ran DD-RSH-CAM on two of the defect's structures and on the perfect cell, with the atoms held. Those are the states that were stable in r²SCAN or might become so, and the hybrid hasn't tested any other charge. The valence-band top is the perfect cell's highest level, moved by r²SCAN's step from its k-point to the true top, and the gap of 1.3 eV is DD-RSH-CAM's by our DFT code. These values leave out spin–orbit coupling, which narrows the ground state's gap by 0.10 eV. DD-RSH-CAM's share of exact exchange falls from 100% at short range to 9% at long range, which is the inverse of the crystal's electronic permittivity, and is half way between at 0.4 Å.", "A carrier is widely spread in the hybrid. In so small a cell its exchange with itself and the size correction then make its level too deep, so that isn't settled. In our tests such acceptors came out 0.15 to 0.35 eV deeper than measured.", "As the Fermi level rises through the gap, the defect's charge goes from 0 to −1. (0/−1) isn't settled, and came out 0.08 eV above the valence-band top and 1.23 eV below the conduction-band bottom. No positive state was found to be stable in the gap.", "Counting from the valence-band top, the study from r²SCAN+rVV10's energies, in HSE06's gap of 1.2 eV, has (0/−1) shallow, about 0.028 eV from the valence-band top by a hydrogen-like model.", "At a charge of −1, it has 4 As at 2.45 Å, where Mg had 4 As at 2.57 Å. At a charge of 0, with one unpaired electron and 51% of the atoms' spin on three As, it has 4 As at 2.45 to 2.50 Å, where Mg had 4 As at 2.57 Å.", "At a charge of 0 a carrier has a wide orbital, which in so small a cell gains up to 0.16 eV too much by exchange with itself, so it may be bound that much less.", "The remaining notes are on the crystal's structure and ground state.", "At its size, the gap in r²SCAN+rVV10 is typically 20 to 40% too narrow, by our tests, and can be under half the real one."]}, "run_times": {"this_property": ["Our DFT code, r²SCAN DFPT permittivity and Born charges with their ground state (8 atoms, 147 k-points, further k-points of its own for the field's response): 46 s on 16 vCPUs (AMD EPYC).", "Our DFT code, RPA@r²SCAN dielectric matrix at one q-point with its ground state (8 atoms, 4 k-points, 829 empty bands, 150 eV screening cutoff): 29 s on 16 vCPUs (AMD EPYC).", "Our DFT code, DD-RSH-CAM single point (8 atoms, 75 k-points): 70 s on 16 vCPUs (Intel Xeon).", "Our DFT code, DD-RSH-CAM's screened stand-in single point with band energies (8 atoms, 75 k-points, bands at 1 k-point): 42 s on 16 vCPUs (Intel Xeon).", "Our DFT code, r²SCAN single point, 2 runs (8 atoms): 5 s (75 k-points) and 13 s (200 k-points) on 4 vCPUs (Intel Xeon).", "Our DFT code, r²SCAN single point with band energies, 3 runs (8 atoms): from 6 s (5×5×5 k-mesh, bands at 4 k-points) to 12 s (147 k-points, bands at 70 k-points) on 4 vCPUs, summing to 28 s.", "Our DFT code, HSE06 single point with band energies (8 atoms, 75 k-points, bands at 1 k-point): 58 s on 16 vCPUs (Intel Xeon).", "Our DFT code, r²SCAN DFPT Γ-point phonons, permittivity and Born charges with their ground state (8 atoms, 147 k-points, further k-points of its own for the field's response): 62 s on 16 vCPUs (AMD EPYC).", "pydefect, finite-size charge corrections, 8 runs: 2 s each on 4 vCPUs (Intel Xeon), summing to 16 s.", "Its runs, timed or not, include those on the perfect crystal, and the semilocal search for the defect's structures."]}}